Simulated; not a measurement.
{"formula": "PdZn3", "space_group": "I4/mmm", "property": "optical response and colour of a metal", "method": {"name": "r²SCAN", "program": "dft", "known_error": "In our tests on 21 metals, its reflectance near 633 nm missed the measured one by 4 percentage points in the median, but by 19 to 28 in copper, TiN and AuAl₂, and in an earlier test by 38 in VN."}, "notes": ["The spectrum is that of independent particles, without local fields or spin–orbit coupling. The free electrons' damping isn't calculated, but taken as 0.1 eV. The transitions between bands are smeared by 0.1 eV, and their lifetimes, which would smooth peaks and dips, are left out.", "A reflectance is a flat surface's at normal incidence, and the colour is that of its mirror reflection in daylight. They and ε are means over polarisations. The film is free-standing and has that mean ε, and the sunlight is AM1.5G. The sphere is far smaller than the wavelength, and a value for a range is a mean over photon energy.", "The lowest plasmon is taken as the first energy at which ε₁ rises through zero with an ε₂ under 2, or under 5 if that zero is sharp. The strongest peak of energy loss can lie far higher. Over 8 eV ε₁ often grazes zero, so the plasmon can be many eV wide, and another zero could have counted. Its energy hasn't been tested against measurement."], "caution": "The crystal's structure or ground state is in some doubt; see the notes after the results.", "structure": {"cell": {"a": 3.711, "c": 8.059}, "sites": [["Pd", "2a", 0, 0, 0], ["Zn", "2b", 0, 0, 0.5], ["Zn", "4d", 0, 0.5, 0.25]], "relaxed_in": "r²SCAN", "starting_structure": "a calculated one from the Materials Project"}, "values": {"unscreened_plasma_energy_of_free_electrons_eV": 7.18, "least_unscreened_plasma_energy_over_polarisations_eV": 5.45, "polarisation_of_plasmon_and_onset": "across c", "lowest_plasmon_eV": 13.57, "interband_onset_eV": null, "reflectance_percent": {"450 nm": 55, "550 nm": 59, "633 nm": 62, "650 nm": 64}, "permittivity_at_633_nm": {"ε1": -7.0, "ε2": 17}, "interband_ε2": {"0.5 eV": 34, "0.75 eV": 40, "1 eV": 22, "1.25 eV": 21, "1.5 eV": 19, "2 eV": 16, "3 eV": 12, "5 eV": 6.5}, "plasmonic_quality_−ε1/ε2_at_633_nm": 0.41, "colour_CIELAB": {"L*": 82, "a*": -1, "b*": 4, "C*": 4}, "sunlight_absorbed_by_an_opaque_piece_percent": 31, "daylight_through_a_10_nm_film_percent": 25, "width_of_hyperbolic_range_eV": 0.0, "absorption_of_a_small_sphere_in_water_um2_per_um3": {"400 to 700 nm": 18, "700 to 1350 nm": 3.8}, "mean_interband_ε2_from_800_to_2500_nm": 29}, "ground_state": {"method": "r²SCAN", "program": "dft", "energy_above_hull_meV_per_atom": 0, "magnetic_order": "none"}, "notes_on_the_results": {"notes": ["The free electrons' plasma energy is 7.18 eV (7.9 across c and 5.5 along c). The plasmon is given for light polarised across c, where the crystal conducts best. With the transitions between bands, the lowest plasmon lies at 13.57 eV, where that polarisation's ε₁ rises through zero and ε₂, with the free electrons' part, is 1.3.", "Up to 8 eV, the mean ε₂ of the transitions between bands has a local peak of 56 at 0.6 eV. For light polarised across c, the ε₂ of the transitions between bands is already over 1 at 0.3 eV, the lowest energy that is looked at, so no onset is given. A clear window, in which it stays under 1 just above the plasmon, is looked for only where the plasmon lies under 5 eV.", "At 633 nm, depending on the polarisation, it reflects 63% across c and 61% along c, a contrast of 2 points.", "The absorption of a small sphere of it in water has no strong, clear peak between 0.5 and 5 eV, but rises to 89 μm² per μm³ by 5 eV. The sphere's plasmon needs ε₁ near −3.5 and a small ε₂.", "From 1.15 eV to 1.35 eV, ε₁ is negative for one polarisation and positive for another. But to count as hyperbolic it has to be larger in size than ε₂ in both, and no such range is 0.05 eV wide. Within that stretch it comes nearest at 1.22 eV, where ε is −37 + 19i across c and 0.95 + 32i along c.", "The remaining notes are on the crystal's structure and ground state.", "Learned potentials relaxed some other structures of this formula and put them higher, and DFT didn't calculate them, so one may still be lower."]}, "run_times": {"this_property": ["r²SCAN single point with independent-particle optics (4 atoms, 1,152 k-points, 23 empty bands, k·p interpolation between the k-points): 9.8 min on 4 vCPUs (AMD EPYC)."]}}